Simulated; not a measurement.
{"formula": "Mg5Au6Zn", "space_group": "Immm", "property": "relaxed structure and formation energy", "method": {"name": "r²SCAN", "program": "dft", "known_error": "On alloys and other crystals with few anions or none in our tests, it missed measured formation enthalpies by 0.05 eV per atom and volumes by 1.5% on average. Its competing phases and elements may have used any of our builds. Put on one zero, their energies agreed within 0.13 meV per atom in nine of ten, but about one magnetic run in fifty ended in another state."}, "notes": ["A learned potential took the relaxation's first steps, and DFT finished it. No distortion of lower symmetry was looked for, except any that an order of spins or orbitals brings, so the crystal may be unstable against one.", "The values with spin–orbit coupling rest on a further run, with no atom moved. All the others leave it out.", "The hull is built from a list of measured and predicted phases of these elements, in the same method. Most of those were relaxed by a learned potential and then loosely by DFT, which in a few left the potential's cell as it was.", "In our tests the cohesive energies of 22 transition metals missed by 0.4 eV per atom on average, and a compound carries its elements' errors in proportion.", "The states at the Fermi level are averaged over about 0.1 eV.", "A label such as Mg1 counts that element's sites, in the structure's order.", "The formation energy is relative to hcp Mg, fcc Au and hcp Zn.", "Our list of phases has no other structure of this formula, so none was compared."], "values": {"formation_energy_eV_per_atom": -0.547, "energy_above_hull_meV_per_atom": 3, "cohesive_energy_eV_per_atom": 3.09, "band_gap_eV": 0.0, "states_at_fermi_level_per_eV_per_atom": 0.25, "unenhanced_sommerfeld_coefficient_mJ_per_K2_per_mol_of_atoms": 0.58, "density_g_per_cm3": 11.04, "volume_Å3_per_atom": 17.16, "magnetic_order": "none", "formation_energy_with_spin_orbit_eV_per_atom": -0.553, "band_gap_with_spin_orbit_eV": 0.0, "states_at_fermi_level_with_spin_orbit_per_eV_per_atom": 0.25, "dimensions_of_bonding": 3, "is_polar": false, "nearest_neighbours_Å": {"Au–Zn": 2.74, "Mg–Au": 2.78}, "neighbours": {"Mg1": "8 Au (4 at 2.78 and 4 at 2.85 Å), 2 Zn at 3.24 Å and 4 Mg at 3.25 Å", "Mg2": "8 Au (4 at 2.80 and 4 at 2.83 Å) and 4 Mg (2 at 3.21 and 2 at 3.24 Å)", "Mg3": "8 Au (6 at 2.84 and 2 at 2.85 Å) and 6 Mg (2 at 3.21, 2 at 3.24 and 2 at 3.25 Å)", "Au1": "2 Zn at 2.78 Å, 6 Mg (2 at 2.83, 2 at 2.84 and 2 at 2.85 Å) and 5 Au (1 at 3.12 and 4 at 3.21 Å)", "Au2": "1 Zn at 2.74 Å, 7 Mg at 2.78 to 2.85 Å and 3 Au (1 at 3.17 and 2 at 3.21 Å)", "Zn": "8 Au (4 at 2.74 and 4 at 2.78 Å) and 6 Mg (2 at 3.24 and 4 at 3.30 Å)"}, "lowest_mixture_of_other_formulas": [{"formula": "MgAu", "space_group": "Pm-3m", "share_of_atoms": 0.667, "formation_energy_eV_per_atom": -0.61, "structure_is_from": "the Materials Project"}, {"formula": "MgAu2Zn", "space_group": "P6_3/mmc", "share_of_atoms": 0.333, "formation_energy_eV_per_atom": -0.431, "structure_is_from": "OQMD"}], "energy_above_that_mixture_meV_per_atom": 3}, "structure": {"cell": {"a": 4.604, "b": 6.486, "c": 13.788}, "sites": [["Mg", "2a", 0, 0, 0], ["Mg", "4i", 0, 0, 0.3286], ["Mg", "4j", 0.5, 0, 0.166], ["Au", "4h", 0, 0.2409, 0.5], ["Au", "8l", 0, 0.2558, 0.1621], ["Zn", "2d", 0.5, 0, 0.5]], "relaxed_in": "r²SCAN", "before_relaxation": {"source": "a calculated one from the Alexandria database", "space_group": "Immm", "cell": {"a": 4.613, "b": 6.662, "c": 13.839}, "sites": [["Mg", "2a", 0, 0, 0], ["Mg", "4i", 0, 0, 0.3302], ["Mg", "4j", 0.5, 0, 0.1661], ["Au", "4h", 0, 0.2436, 0.5], ["Au", "8l", 0, 0.2548, 0.1635], ["Zn", "2d", 0.5, 0, 0.5]]}}, "notes_on_the_results": {"notes": ["The relaxed crystal is itself among the listed phases, one from Alexandria.", "No lower state came from starting with parallel spins."]}, "run_times": {"relaxation_and_ground_state": ["The learned potential PET-MAD, first guess at the structure, which DFT may not use (12 atoms): 13 s on 4 vCPUs (AMD EPYC).", "r²SCAN single point, 4 runs (12 atoms): from 13 s (160 k-points, light settings) to 23 s (160 k-points, spin-polarised, light settings) on 4 vCPUs (AMD EPYC), summing to 68 s.", "r²SCAN single point (12 atoms, 480 k-points): 11 s on 16 vCPUs (AMD EPYC).", "r²SCAN relaxation, 2 runs (12 atoms): 16 s (192 k-points, 6 steps) and 18 s (480 k-points, 5 steps) on 16 vCPUs (AMD EPYC).", "r²SCAN single point with band energies (12 atoms, 240 k-points, bands at 193 k-points): 17 s on 16 vCPUs (AMD EPYC).", "r²SCAN single point with density of states (12 atoms, 135 k-points, 1,080-point k-mesh for the density of states): 18 s on 16 vCPUs (Intel Xeon).", "r²SCAN+SOC single point with density of states (12 atoms, 135 k-points, 1,080-point k-mesh for the density of states): 42 s on 16 vCPUs (AMD EPYC).", "Together these used 38 vCPU-minutes."]}}